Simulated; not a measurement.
{"step": "SiH2Cl2* → SiH2Cl* + Cl*", "face": "PtSi(011)", "about": "Part of a network of reactions for the thermal atomic layer deposition of PtSi on itself. The slab was cut from the crystal at rev-vdW-DF2's lattice (a = 5.657, b = 3.626, c = 5.967 Å), and is 8.2 Å thick, with its lowest 50% of atoms held and Si outermost. In rev-vdW-DF2 it had the lowest surface energy of 37 endings of 9 low-index faces that aren't polar, each in its smallest cell, at chemical potentials midway between those of the film's equilibria with its two neighbouring solids. In rev-vdW-DF2's tests of this slab with Cl, CO and an adatom, a finer k-mesh than the energies' moved an energy of adsorption by up to 0.02 eV (1.4%), and more held layers by 0.11 eV (9.7%), where the percentages are of those energies' mean size.", "method": "Plane-wave PAW DFT in our DFT code. rev-vdW-DF2 made the structures and vibrations, from starts that learned potentials proposed, and r²SCAN+rVV10, optB88-vdW and RPBE are single points on those structures. optB88-vdW is close kin to rev-vdW-DF2, so their agreement shows little, and RPBE has no dispersion, so it binds large fragments too weakly. A star marks what is adsorbed. Each fragment is alone in its cell on a clean face, where a film that grows is crowded and rough. Energies are electronic, with no zero-point energy unless they say so. The slab is Pt48Si48, with its lowest 48 atoms held, in a cell of 1.58 nm² by 25 Å, with a dipole correction. Its k-mesh is 2×2 shifted for structures and 2×2 shifted for energies, which are extrapolated from a Gaussian smearing of 0.2 eV. Each energy had a search for lower electronic states. rev-vdW-DF2's also tested for a magnet, and the other methods have spin only where it found one. Wavenumbers are with the slab held still, so by the reduced mass the stretch of a bond to one of its atoms is too low, by up to about half where that atom is much the lighter. Reactants and products are each at their lowest found, and apart, from runs that aren't among those timed here. For a metal complex that any cycle doses, a whole silane, H2, O2, O3 and N2O, that is only among the forms in which it lands from the gas. Free molecules and solids were relaxed in rev-vdW-DF2 too, in cells and meshes of their own, and each method has one cutoff for them and the slab. Atoms count as bonded within 1.22 times the sum of their covalent radii plus 0.1 Å, and hollows of different stacking aren't told apart.", "search": "The learned potential PET-MAD began 18 scans and 40 guesses with the bonds half made, and refined the lowest, which it also tried at 24 other places. Another learned potential climbed from 32 copies of the lowest tops. DFT tried 3 of the lowest paths, and a lower one may exist. Moves between sites and conformers are taken to be faster than the step. One calculator jumped between all these structures, which is the likely cause of any warning on its trajectory's energy.", "known_errors": ["Against 15 barriers of small molecules on Ru, Rh, Ir and NiAl, derived from measurements (three are those of functionals that match molecular beams, one of them RPBE), the mean absolute error was 0.41 eV (46% of the mean size) in rev-vdW-DF2, 0.50 (55%) in r²SCAN+rVV10, 0.35 (39%) in optB88-vdW and 0.16 (18%) in RPBE. On average rev-vdW-DF2 put the 7 from the gas 0.56 eV (77%) too low, the 5 splittings on the surface 0.29 eV (31%) too low and the 3 recombinations 0.28 eV (22%) too high. In rev-vdW-DF2, 29 differences between them of over 0.2 eV (0.87 on average) were 58% off, and 86% had the right sign. So rev-vdW-DF2 missed our pass mark (0.2 eV and 25%, with differences under 50% off and 85% right in sign). RPBE met it. Trends between faces are barely tested. No measured case had a halogen, a precursor or a large ligand, or was on Mo or a silicide.", "A random 162 steps were searched again on PET-MAD alone, about three times as hard and from another seed. In rev-vdW-DF2 its top was over 0.1 eV lower (about 14% of a typical barrier) in 24, and that much higher in 11. Only 10 of the lower ones were converged saddles that lead to the products, and those were at most 0.5 eV lower.", "As a test of the program alone, VASP made r²SCAN+rVV10 single points on the same structures for 1099 steps of smaller fragments without spin. Its barriers differed from our DFT code's by a mean 0.004 eV (0.6% of their mean size), and by at most 0.03."], "outcome": "The top is a saddle that was converged on DFT's forces, with a negative curvature along its mode. DFT relaxations from its two sides gave the structures before and after it. Those could stop at 0.05 eV/Å, so either may be a shelf and no true minimum.", "top_above_the_reactants_eV": {"rev-vdW-DF2": 0.43, "r²SCAN+rVV10": 0.42, "optB88-vdW": 0.52, "RPBE": 0.67, "range": "0.25 eV, 49% of their mean size (0.10 eV without RPBE)"}, "top_above_the_free_molecule_eV": {"rev-vdW-DF2": 0.07, "r²SCAN+rVV10": 0.01, "optB88-vdW": 0.06, "RPBE": 0.89, "range": "0.88 eV, 342% of their mean size (0.06 eV without RPBE)", "signs": "too near zero to tell"}, "reaction_energy_eV": {"rev-vdW-DF2": -1.33, "r²SCAN+rVV10": -1.58, "optB88-vdW": -1.27, "RPBE": -1.34, "range": "0.31 eV, 22% of their mean size (0.31 eV without RPBE)", "signs": "agree"}, "rates": {"about": "By transition-state theory, at kT/h over the highest in free energy of the top and the two sides, with no tunnelling, diffusion or count of equivalent paths. Where two fragments meet, a constant is per site, and is to be multiplied by both coverages. The adsorbate's atoms vibrate harmonically on a rigid slab, with imaginary modes and those under 50 cm⁻¹ raised to that, which understates the entropy of what is loosely bound.", "°C": [200, 300, 400], "forward": {"rev-vdW-DF2_zero_point_change_to_the_top_eV": -0.05, "rev-vdW-DF2_prefactor_over_the_top_at_300_°C_per_s": "8.9e+11", "log10_rate_constant_per_s": {"rev-vdW-DF2": [7.9, 8.7, 9.2], "r²SCAN+rVV10": [8.1, 8.8, 9.3], "optB88-vdW": [6.9, 7.8, 8.5], "RPBE": [5.4, 6.6, 7.4], "range": [2.7, 2.2, 1.9], "range_without_RPBE": [1.2, 1.0, 0.8]}}, "backward": {"rev-vdW-DF2_zero_point_change_to_the_top_eV": -0.04, "rev-vdW-DF2_prefactor_over_the_top_at_300_°C_per_s": "3.4e+12", "log10_rate_constant_per_s": {"rev-vdW-DF2": [-5.8, -2.6, -0.3], "r²SCAN+rVV10": [-8.4, -4.7, -2.1], "optB88-vdW": [-6.2, -2.9, -0.6], "RPBE": [-8.4, -4.8, -2.2], "range": [2.6, 2.2, 1.9], "range_without_RPBE": [2.6, 2.1, 1.8]}}, "from_the_gas": {"about": "Of an ideal gas that is trapped at every collision, and then either leaves or takes this step, on 15 sites a nm².", "collisions_per_site_and_s_at_10_Pa": [8000.0, 7300.0, 6700.0], "log10_chance_per_collision": {"rev-vdW-DF2": [-4.5, -4.2, -4.0], "r²SCAN+rVV10": [-3.9, -3.7, -3.6], "optB88-vdW": [-4.4, -4.1, -3.9], "RPBE": [-13.2, -11.4, -10.1], "range": [9.3, 7.7, 6.5], "range_without_RPBE": [0.6, 0.5, 0.4]}}}, "in_rev-vdW-DF2": {"apart": {"SiH2Cl2*": "no bond to the slab", "Cl*": "Cl to 1 Si", "SiH2Cl*": "Si to 1 Si"}, "along_the_path": {"before": {"eV_against_the_top_on_the_structures_mesh": -0.4, "parting_Cl1–Si2_Å": 2.07, "bonded": "no bond to the slab"}, "top": {"eV_against_the_top_on_the_structures_mesh": 0.0, "parting_Cl1–Si2_Å": 2.43, "bonded": "Cl to 1 Si"}, "after": {"eV_against_the_top_on_the_structures_mesh": -1.77, "parting_Cl1–Si2_Å": 5.29, "bonded": "Cl to 1 Si; Si to 1 Si"}}, "at_the_top": {"bonds_to_the_slab_Å": {"Cl1–Si(s)": [2.33]}, "own_bonds_Å": {"Cl1–Si2": 2.43, "Si2–H3": 1.48, "Si2–H4": 1.49, "Si2–Cl5": 2.05}, "bader_charge_e": -0.18, "bader_charges_e": {"Cl1": -0.68, "Si2": 2.41, "H3": -0.6, "H4": -0.58, "Cl5": -0.73}, "work_function_eV": {"clean": 5.07, "with_it": 4.93}, "largest_move_of_a_slab_atom_Å": 0.13, "wavenumbers_cm-1": "208i 34 49 73 100 123 134 224 517 564 609 658 726 1997 2216", "structure_Å": "Cl1 0.00 0.00 2.17; Si2 -2.09 1.21 1.95; H3 -2.86 -0.02 1.67; H4 -1.43 2.14 0.99; Cl5 -2.32 1.91 3.86; Si(s) 0.47 -0.24 -0.09"}}, "notes": ["SiH2Cl2* is taken as it lands from the gas, with no full bond from its Si to the slab. A form with one may be much lower, and may be the one in which it lands on another face.", "In RPBE the reactant lies above the free molecule at this structure, so that method's rates here mean little."], "run_times": ["a search for a fragment's poses with the learned potential PET-MAD (101 atoms): 426 s on 16 vCPUs (Intel Xeon).", "a search for a step's saddles with the learned potential PET-MAD (101 atoms): 1,195 s on 16 vCPUs (AMD EPYC).", "rev-vdW-DF2 search for a saddle and its ends in our DFT code, with the learned potential PET-MAD choosing the steps (101 atoms): 833 s on 16 vCPUs (AMD EPYC).", "rev-vdW-DF2 relaxation of a slab in our DFT code (96 atoms): 43 s on 16 vCPUs (AMD EPYC).", "rev-vdW-DF2 single point on a slab in our DFT code, with a search for lower electronic states, 3 runs (96 to 101 atoms): 25 to 435 s each on 16 vCPUs (AMD EPYC).", "r²SCAN+rVV10 single point on a slab in our DFT code, with a search for lower electronic states, 2 runs (96 to 101 atoms): 137 to 194 s each on 16 vCPUs (AMD EPYC).", "optB88-vdW single point on a slab in our DFT code, with a search for lower electronic states, 2 runs (96 to 101 atoms): 42 to 67 s each on 16 vCPUs (AMD EPYC, Intel Xeon).", "RPBE single point on a slab in our DFT code, with a search for lower electronic states, 2 runs (96 to 101 atoms): 25 to 30 s each on 16 vCPUs (AMD EPYC).", "searches for saddles and their ends with a learned potential, and not DFT (101 atoms): 7 s on one shared H100.", "rev-vdW-DF2 force constants of an adsorbate by finite differences in our DFT code (101 atoms): 559 s on 16 vCPUs (AMD EPYC)."]}